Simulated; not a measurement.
{"formula": "Cs2Mn(SeO4)2·6H2O", "space_group": "P2_1/c", "property": "orbital make-up of the electronic states", "method": {"name": "r²SCAN+U (U = 1.7 eV on Mn), with Löwdin's projections of the states", "program": "our DFT code", "known_error": "In our tests on eleven compounds of Cr to Ni, VASP's U, which acts on other orbitals than our DFT code's, gave the d states 1 to 9 points more of the valence edge, in one made the lowest empty state another band's, and moved the d states' centre up by up to 0.4 eV and the anion's p down by up to 0.6 in the five where those were compared, while another choice of orbitals often changes a share by 10 to 60% of itself."}, "notes": ["Our DFT code projects the states on free atoms' orbitals, made orthogonal by Löwdin's method, and our own script averages over energy, so counts and shares are approximate.", "A shell's centre is the mean energy of the middle 80% of its filled states, over all its element's atoms, and its marks are the means around their 10% and 90% points. Its count includes its share of the bonds, so a formally empty shell has one too.", "What a shell has below the lowest energy that is counted, as in the 2s bands of N, O and F, is left out, so its count can be short.", "Energies are from the valence-band top, and states are counted down to −12 eV, or −17 for Cs 5p. A shell may have gaps between its marks, so its centre is a mean and needn't be a level. Weight in a distant band can pull a mark far out, and the centre too.", "The U lowers the filled states of the shell that it acts on and raises the empty ones, so these figures depend on its size.", "The shares of the highest filled and the lowest empty state are means over any states that are degenerate with them. Those within 0.3 eV can differ, since a flatter band nearby can outweigh that state.", "The empty d shell of Cs isn't projected on, so the other atoms' shares take in part of that weight.", "These states are calculated without spin–orbit coupling, which would split Cs 5p and Se 4p.", "The remaining notes are on the crystal's structure and ground state.", "In our tests on oxides of divalent Mn or Ni, the gap in r²SCAN with a U was mostly too narrow, by up to 1.8 eV.", "r²SCAN+U can choose the wrong magnetic order, or give one to a crystal that really has none."], "caution": "Some of these results are doubtful; see the notes after them.", "structure": {"cell": {"a": 6.507, "b": 13.134, "c": 9.559, "beta": 106.25}, "sites": [["Cs", "4e", 0.3516, 0.1478, 0.636], ["Mn", "2a", 0, 0, 0], ["H", "4e", 0.0145, 0.6839, 0.6548], ["H", "4e", 0.0755, 0.5983, 0.7742], ["H", "4e", 0.0961, 0.1297, 0.24], ["H", "4e", 0.3179, 0.0978, 0.2121], ["H", "4e", 0.3202, 0.64, 0.5213], ["H", "4e", 0.3415, 0.5627, 0.4031], ["Se", "4e", 0.2596, 0.643, 0.1001], ["O", "4e", 0.0073, 0.1114, 0.8272], ["O", "4e", 0.0402, 0.6843, 0.1371], ["O", "4e", 0.1659, 0.1121, 0.1648], ["O", "4e", 0.1997, 0.5709, 0.9538], ["O", "4e", 0.2986, 0.5678, 0.4934], ["O", "4e", 0.4051, 0.5747, 0.2377], ["O", "4e", 0.4053, 0.7408, 0.0773]], "relaxed_in": "r²SCAN+U (U = 1.7 eV on Mn)", "starting_structure": "a calculated one from the Materials Project"}, "values": {"filled_shells": {"Cs 5p": {"electrons_per_atom": 6.0, "centre_eV": -7.13, "lower_mark_eV": -7.3, "upper_mark_eV": -6.3}, "Mn 3d": {"electrons_per_atom": 5.2, "centre_eV": -1.86, "lower_mark_eV": -4.8, "upper_mark_eV": -0.1}, "H 1s": {"electrons_per_atom": 0.4, "centre_eV": -8.08, "lower_mark_eV": -9.1, "upper_mark_eV": -5.4}, "Se 4p": {"electrons_per_atom": 1.4, "centre_eV": -6.33, "lower_mark_eV": -7.6, "upper_mark_eV": -4.9}, "O 2p": {"electrons_per_atom": 5.0, "centre_eV": -4.03, "lower_mark_eV": -8.1, "upper_mark_eV": -1.8}}, "shares_within_0.3_eV_of_the_valence_band_top_percent": {"Mn 3d": 63, "O 2p": 32, "H 1s": 1, "the rest": 5}, "shares_within_0.3_eV_of_the_conduction_band_bottom_percent": {"O 2p": 23, "H 1s": 7, "the rest": 70}, "shares_of_the_highest_filled_state_percent": {"Mn 3d": 61, "O 2p": 34, "the rest": 4}, "shares_of_the_lowest_empty_state_percent": {"O 2p": 19, "H 1s": 6, "the rest": 74}, "other_spins_edge_below_the_valence_band_top_eV": 1.67, "other_spins_edge_above_the_conduction_band_bottom_eV": 0.06, "top_and_bottom_have_opposite_spins": false}, "ground_state": {"method": "r²SCAN+U", "program": "our DFT code", "energy_above_hull_meV_per_atom": 0, "magnetic_order": "ferromagnetic", "kind_of_order_is_decided_in_this_method": false}, "notes_on_the_results": {"notes": ["The highest energy at which Cs 5p holds most of the states is −7.04 eV, and the next band begins 0.15 eV above that.", "The rest of the states lies in shells that aren't named, such as most elements' outer s, or in no orbital, as between the atoms. At the conduction-band bottom it is so large that the named shells are a poor description. Most metals' empty p shells aren't projected on, so their neighbours' counts and shares take in part of that weight.", "The remaining notes are on the crystal's structure and ground state.", "The magnetic order is undecided, since the lowest states are too close to rank with confidence."]}, "run_times": {"this_property": ["Our DFT code, r²SCAN+U single point with density of states (62 atoms, 36 k-points, 270-point k-mesh for the density of states, spin-polarised): 3.2 min on 16 vCPUs (AMD EPYC)."]}}